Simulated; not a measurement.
{"formula": "K4MnAs2S8", "space_group": "P2/c", "property": "electric field gradients and quadrupole couplings", "method": {"name": "r²SCAN+rVV10", "program": "dft", "known_error": "In our tests on 74 crystals, none a known magnet or with a U, 83 quadrupole couplings lay typically 10% from the measured ones, but small ones can be far off, and in four salts with nearly degenerate d orbitals Fe's Mössbauer splittings were mostly 1.6 to 3 times too large."}, "notes": ["The gradients are for atoms at rest. Vzz is the tensor's principal value of largest size. A coupling is the size of eQVzz/h, for the isotope's tabulated quadrupole moment Q (Stone, IAEA, INDC(NDS)-0833, 2021). A site's number counts its element's sites in the structure's order.", "The gradients are those of the magnetic state, whose order, uneven filling of the orbitals or slight distortion can give a site a gradient or an asymmetry that the structure's symmetry forbids. Where it makes a site's atoms differ, the largest is given. An NQR line leaves out the hyperfine field of that order, which would split it.", "The remaining notes are on the crystal's structure and ground state.", "Without a U, the gap in r²SCAN+rVV10 of a compound with moments on an open d shell can be several times too narrow.", "r²SCAN+rVV10 can choose the wrong magnetic order, or give one to a crystal that really has none."], "caution": "Some of these results are doubtful; see the notes after them.", "structure": {"cell": {"a": 9.111, "b": 8.532, "c": 21.492, "beta": 110.01}, "sites": [["K", "2e", 0, 0.0914, 0.25], ["K", "2e", 0, 0.6207, 0.25], ["K", "4g", 0.2689, 0.3826, 0.985], ["K", "4g", 0.2954, 0.396, 0.1639], ["K", "4g", 0.4727, 0.1143, 0.8664], ["Mn", "4g", 0.1265, 0.1296, 0.4582], ["As", "4g", 0.1187, 0.1641, 0.6145], ["As", "4g", 0.3261, 0.3114, 0.3757], ["S", "4g", 0.0808, 0.3504, 0.3672], ["S", "4g", 0.1001, 0.3384, 0.5387], ["S", "4g", 0.1121, 0.1106, 0.882], ["S", "4g", 0.1786, 0.0503, 0.0709], ["S", "4g", 0.2805, 0.2342, 0.7082], ["S", "4g", 0.3512, 0.1965, 0.2912], ["S", "4g", 0.4104, 0.1588, 0.4626], ["S", "4g", 0.4534, 0.4723, 0.8924]], "relaxed_in": "r²SCAN+rVV10", "starting_structure": "a measured one from the Crystallography Open Database"}, "values": {"sites": {"K1": {"Vzz_1e21_V_per_m2": -1.46, "asymmetry": 0.49, "isotope": "39K", "quadrupole_coupling_size_MHz": 2.13, "highest_NQR_line_MHz": 1.11}, "K2": {"Vzz_1e21_V_per_m2": -1.01, "asymmetry": 0.29, "isotope": "39K", "quadrupole_coupling_size_MHz": 1.47, "highest_NQR_line_MHz": 0.744}, "K3": {"Vzz_1e21_V_per_m2": 1.65, "asymmetry": 0.86, "isotope": "39K", "quadrupole_coupling_size_MHz": 2.4, "highest_NQR_line_MHz": 1.34}, "K4": {"Vzz_1e21_V_per_m2": -1.79, "asymmetry": 0.79, "isotope": "39K", "quadrupole_coupling_size_MHz": 2.6, "highest_NQR_line_MHz": 1.43}, "K5": {"Vzz_1e21_V_per_m2": -1.27, "asymmetry": 0.81, "isotope": "39K", "quadrupole_coupling_size_MHz": 1.86, "highest_NQR_line_MHz": 1.03}, "Mn": {"Vzz_1e21_V_per_m2": 2.46, "asymmetry": 0.97, "isotope": "55Mn", "quadrupole_coupling_size_MHz": 19.6, "highest_NQR_line_MHz": 5.21}, "As1": {"Vzz_1e21_V_per_m2": 3.46, "asymmetry": 0.97, "Vzz_axis": "at 82° to its shortest bond (to S)", "isotope": "75As", "quadrupole_coupling_size_MHz": 26.0, "highest_NQR_line_MHz": 14.9}, "As2": {"Vzz_1e21_V_per_m2": 4.29, "asymmetry": 0.58, "Vzz_axis": "at 77° to its shortest bond (to S)", "isotope": "75As", "quadrupole_coupling_size_MHz": 32.3, "highest_NQR_line_MHz": 17.0}, "S1": {"Vzz_1e21_V_per_m2": 19.4, "asymmetry": 0.25, "isotope": "33S", "quadrupole_coupling_size_MHz": 32.6, "highest_NQR_line_MHz": 16.5}, "S2": {"Vzz_1e21_V_per_m2": 20.6, "asymmetry": 0.21, "isotope": "33S", "quadrupole_coupling_size_MHz": 34.6, "highest_NQR_line_MHz": 17.4}, "S3": {"Vzz_1e21_V_per_m2": 20.3, "asymmetry": 0.25, "isotope": "33S", "quadrupole_coupling_size_MHz": 34.1, "highest_NQR_line_MHz": 17.2}, "S4": {"Vzz_1e21_V_per_m2": 19.3, "asymmetry": 0.06, "isotope": "33S", "quadrupole_coupling_size_MHz": 32.3, "highest_NQR_line_MHz": 16.2}, "S5": {"Vzz_1e21_V_per_m2": 22.7, "asymmetry": 0.08, "isotope": "33S", "quadrupole_coupling_size_MHz": 38.0, "highest_NQR_line_MHz": 19.0}, "S6": {"Vzz_1e21_V_per_m2": 22.5, "asymmetry": 0.09, "isotope": "33S", "quadrupole_coupling_size_MHz": 37.7, "highest_NQR_line_MHz": 18.9}, "S7": {"Vzz_1e21_V_per_m2": 20.7, "asymmetry": 0.25, "isotope": "33S", "quadrupole_coupling_size_MHz": 34.8, "highest_NQR_line_MHz": 17.6}, "S8": {"Vzz_1e21_V_per_m2": 21.9, "asymmetry": 0.13, "isotope": "33S", "quadrupole_coupling_size_MHz": 36.8, "highest_NQR_line_MHz": 18.5}}}, "ground_state": {"method": "r²SCAN+rVV10", "program": "dft", "energy_above_hull_meV_per_atom": 13, "magnetic_order": "antiferromagnetic"}, "notes_on_the_results": {"notes": ["By Löwdin's projections, As1's p orbital along the axis of Vzz holds 0.92 electrons, and the two across it 0.92 each on average; As2's p orbital along the axis of Vzz holds 0.92 electrons, and the two across it 0.93 each on average. These counts move charge from anions to cations, so they compare only between sites with like neighbours, and to about 0.03 electron. In our tests an imbalance of under 0.2 electron followed the gradient poorly.", "Where the asymmetry is near 1, Vzz's sign and axis say little."]}, "run_times": {"this_property": ["r²SCAN+rVV10 single point with electric field gradients (120 atoms, 12 k-points, spin-polarised): 11 min on 16 vCPUs (Intel Xeon).", "r²SCAN+rVV10 single point (120 atoms, 12 k-points, spin-polarised): 19 min on 16 vCPUs (Intel Xeon).", "Together these used 8.1 vCPU-hours."]}}